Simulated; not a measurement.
{"material": "amorphous GaInO₃ on SiGe₃", "family": "amorphous insulators on silicon, germanium and other cubic channels", "design": {"channel": "SiGe3", "host": "Ga", "guest": "In", "share": 0.5, "nitrogen": 0}, "what": "one periodic stack of amorphous GaInO₃ and SiGe₃(001), with two interfaces", "formula": "Ga29In29Ge64O103Si24", "method": "A stack is periodic, with two abrupt interfaces on SiGe₃(001), and has no native oxide, interlayer, hydrogen or fixed charge. The insulator has just enough extra anions to take the electrons of the faces' cut bonds. The channel is an unstrained, ordered cell of eight atoms, and not a random alloy. The insulator was melted and quenched between the faces by the learned potential PET-MAD, with every mass set to 25 u, under restraints that keep the channel whole, its back bonds free of anions, the anions apart and the film unpolarised. Then r²SCAN relaxed it for up to about eight steps at one k-point, with the channel's inner planes held, and lined up the two sides by the potentials at their atoms. The insulator's edges are medians over 6 cells of the glass alone, which PET-MAD quenched and r²SCAN relaxed. They are from PBE0 with 1/ε∞ of exact exchange, in one snapshot of PET-MAD's zero-point and 300 K vibrations. The channel's edges are HSE06's at r²SCAN's lattice, with the valence edge raised as spin–orbit coupling raises r²SCAN's. The code is our DFT code, but for the channel's lattice and spin–orbit shift and the glass's ε∞, which are VASP's.", "check_against_measurements": {"summary": "This method failed its check, against internal photoemission from one group on 12 channels and photoemission from seven groups on silicon. Between channels, a change in the insulator's conduction edge over the channel's valence edge was 0.68 eV off (root mean square), where 0.5 was allowed and predicting no change gives 0.70. A change of insulator was 0.69 eV off for electrons, against 0.64, and 0.87 for holes, against 0.92. Without silica, both were about twice as far off as predicting no change. Against internal photoemission, the conduction edges of insulators other than silica lay 0.5 eV too low on silicon, on average, and 0.5 eV too high on germanium. Barriers for holes were 0.7 eV too high on average, and Al₂O₃'s and HfO₂'s on silicon 0.9 to 2.3 eV too high. Nine of the alloy channels weren't compared, SiGe among them. The channel's gap, which the barrier for electrons subtracts, is unchecked, as are the density, the permittivity and the bonds.", "properties": {}}, "caveats": ["The potential feels no long-range field, and it sets where the ions near the interface end up, and so the interface's dipole. Melting eight pairs again in r²SCAN moved their mean barriers by up to 0.7 eV, and the standard errors leave that out.", "A stack has a gap if r²SCAN gives it over 0.3 eV at its one k-point. The others are averaged in, and the mean is unsound if they are the majority.", "By our own rule, a cell is partly crystallised if its cations' strongest Bragg peak is over half a perfect crystal's. Glassy ones have 0.15 to 0.4 of it, and some lie between.", "The hybrid's gaps of these glasses can miss those of real films by about 2 eV either way. Silica's is 9.9 eV against a measured 8.9 (Afanas'ev and Stesmans, 2000)."], "this_stack": {"electron_barrier_ev": null, "hole_barrier_ev": null, "r2scan_gap_at_one_k_point_ev": 0.012}, "mean_of_all_stacks": {"electron_barrier_ev": null, "hole_barrier_ev": null, "percent_with_a_gap": 10.0}, "partly_crystallised": false, "strongest_bragg_peak_of_the_cations": 0.176, "mean_atom_of_the_channel_faces": {"bonds_to_insulator_anions": 2.125, "bonds_to_insulator_cations": 0.0, "bonds_along_the_face": 0.0, "share_with_under_four_bonds": 0.0}, "largest_force_left_ev_angstrom": 0.355, "quench_ps": 14.4, "structure_from_learned_potential": {"lattice_angstrom": [[11.229, 0.0, 0.0], [0.0, 11.229, 0.0], [0.0, 0.0, 33.038]], "sites_fractional": [["Ge", 0.9967, 0.9994, 0.4293], ["Ge", 0.3024, 0.2746, 0.4392], ["Ge", 0.9812, 0.4686, 0.417], ["Ge", 0.2723, 0.7595, 0.4228], ["Ge", 0.4851, 0.9758, 0.4326], ["Ge", 0.7662, 0.2613, 0.4212], ["Ge", 0.4914, 0.4948, 0.4166], ["Ge", 0.7754, 0.7884, 0.4312], ["Ge", 0.3714, 0.1212, 0.3873], ["Ge", 0.3765, 0.6302, 0.3761], ["Ge", 0.8849, 0.1256, 0.381], ["Ge", 0.8655, 0.6284, 0.3854], ["Si", 0.1406, 0.365, 0.3819], ["Si", 0.1292, 0.8804, 0.3851], ["Si", 0.6242, 0.369, 0.3794], ["Si", 0.633, 0.8853, 0.3856], ["Si", 0.2483, 0.0005, 0.3419], ["Si", 0.2471, 0.4993, 0.3395], ["Si", 0.7519, 0.0037, 0.3414], ["Si", 0.7462, 0.5007, 0.3409], ["Ge", 0.0079, 0.2537, 0.3395], ["Ge", 0.0018, 0.752, 0.3431], ["Ge", 0.4974, 0.243, 0.3409], ["Ge", 0.5109, 0.7595, 0.3405], ["Ge", 0.1264, 0.1236, 0.2974], ["Ge", 0.3736, 0.3764, 0.2974], ["Ge", 0.1264, 0.6236, 0.2974], ["Ge", 0.3736, 0.8764, 0.2974], ["Ge", 0.6264, 0.1236, 0.2974], ["Ge", 0.8736, 0.3764, 0.2974], ["Ge", 0.6264, 0.6236, 0.2974], ["Ge", 0.8736, 0.8764, 0.2974], ["Ge", 0.0014, 0.9986, 0.254], ["Ge", 0.2486, 0.2514, 0.254], ["Ge", 0.0014, 0.4986, 0.254], ["Ge", 0.2486, 0.7514, 0.254], ["Ge", 0.5014, 0.9986, 0.254], ["Ge", 0.7486, 0.2514, 0.254], ["Ge", 0.5014, 0.4986, 0.254], ["Ge", 0.7486, 0.7514, 0.254], ["Ge", 0.3736, 0.1236, 0.2115], ["Ge", 0.3736, 0.6236, 0.2115], ["Ge", 0.8736, 0.1236, 0.2115], ["Ge", 0.8736, 0.6236, 0.2115], ["Si", 0.1264, 0.3764, 0.2115], ["Si", 0.1264, 0.8764, 0.2115], ["Si", 0.6264, 0.3764, 0.2115], ["Si", 0.6264, 0.8764, 0.2115], ["Si", 0.2486, 0.9986, 0.1699], ["Si", 0.2486, 0.4986, 0.1699], ["Si", 0.7486, 0.9986, 0.1699], ["Si", 0.7486, 0.4986, 0.1699], ["Ge", 0.0014, 0.2514, 0.1699], ["Ge", 0.0014, 0.7514, 0.1699], ["Ge", 0.5014, 0.2514, 0.1699], ["Ge", 0.5014, 0.7514, 0.1699], ["Ge", 0.1264, 0.1236, 0.1275], ["Ge", 0.3736, 0.3764, 0.1275], ["Ge", 0.1264, 0.6236, 0.1275], ["Ge", 0.3736, 0.8764, 0.1275], ["Ge", 0.6264, 0.1236, 0.1275], ["Ge", 0.8736, 0.3764, 0.1275], ["Ge", 0.6264, 0.6236, 0.1275], ["Ge", 0.8736, 0.8764, 0.1275], ["Ge", 0.0183, 0.9929, 0.0814], ["Ge", 0.2514, 0.2483, 0.0832], ["Ge", 0.0069, 0.4972, 0.0826], ["Ge", 0.2542, 0.7475, 0.0801], ["Ge", 0.5015, 0.0014, 0.0842], ["Ge", 0.7489, 0.2496, 0.0833], ["Ge", 0.5094, 0.4957, 0.0808], ["Ge", 0.7513, 0.7449, 0.085], ["Ge", 0.3514, 0.0984, 0.0409], ["Ge", 0.3851, 0.6221, 0.0361], ["Ge", 0.8839, 0.1225, 0.0447], ["Ge", 0.8712, 0.6159, 0.0422], ["Si", 0.1371, 0.3781, 0.0387], ["Si", 0.1477, 0.8729, 0.0321], ["Si", 0.6324, 0.3682, 0.0361], ["Si", 0.6374, 0.8797, 0.0454], ["Si", 0.2657, 0.9247, 0.9686], ["Si", 0.2903, 0.4673, 0.9964], ["Si", 0.7873, 0.9751, 0.0058], ["Si", 0.7755, 0.482, 0.9952], ["Ge", 0.9795, 0.2718, 0.001], ["Ge", 0.9836, 0.7588, 0.0013], ["Ge", 0.4775, 0.2385, 0.0014], ["Ge", 0.5034, 0.7821, 0.998], ["In", 0.8888, 0.301, 0.5858], ["O", 0.3307, 0.5692, 0.7855], ["O", 0.2083, 0.6025, 0.705], ["Ga", 0.8966, 0.9755, 0.5723], ["In", 0.214, 0.5042, 0.4815], ["In", 0.9598, 0.3814, 0.6781], ["O", 0.5478, 0.4341, 0.6664], ["Ga", 0.7763, 0.4231, 0.8126], ["O", 0.8698, 0.3721, 0.4434], ["O", 0.9724, 0.4461, 0.6185], ["O", 0.7054, 0.1692, 0.4583], ["In", 0.5728, 0.0202, 0.8418], ["O", 0.0356, 0.1588, 0.7839], ["Ga", 0.5779, 0.3379, 0.5653], ["O", 0.5608, 0.2179, 0.7302], ["O", 0.3004, 0.4922, 0.6207], ["O", 0.1607, 0.9118, 0.8273], ["O", 0.7981, 0.5673, 0.5341], ["Ga", 0.3367, 0.5368, 0.7305], ["In", 0.3242, 0.9836, 0.7695], ["O", 0.117, 0.6822, 0.6194], ["O", 0.0316, 0.5181, 0.4658], ["O", 0.4036, 0.141, 0.6642], ["Ga", 0.8632, 0.0283, 0.8837], ["Ga", 0.1259, 0.1357, 0.731], ["O", 0.8347, 0.4645, 0.863], ["O", 0.7348, 0.562, 0.9584], ["Ga", 0.0347, 0.3292, 0.7756], ["O", 0.5813, 0.7912, 0.9503], ["O", 0.6006, 0.5522, 0.4481], ["In", 0.7391, 0.8258, 0.6498], ["In", 0.6272, 0.5538, 0.7061], ["O", 0.4566, 0.6418, 0.7088], ["Ga", 0.6742, 0.6455, 0.8142], ["O", 0.0479, 0.4104, 0.9054], ["O", 0.6402, 0.1527, 0.6453], ["O", 0.7101, 0.5352, 0.768], ["O", 0.5005, 0.59, 0.9159], ["In", 0.1134, 0.1779, 0.5181], ["O", 0.6672, 0.6951, 0.8678], ["O", 0.5169, 0.7253, 0.5296], ["O", 0.3933, 0.0018, 0.8257], ["Ga", 0.7258, 0.1586, 0.5127], ["Ga", 0.4105, 0.7101, 0.7992], ["O", 0.457, 0.2811, 0.5987], ["O", 0.7151, 0.7663, 0.4806], ["O", 0.8509, 0.6875, 0.6239], ["O", 0.7248, 0.0511, 0.9709], ["In", 0.5854, 0.9814, 0.9398], ["Ga", 0.0875, 0.1461, 0.6241], ["Ga", 0.1521, 0.9338, 0.672], ["O", 0.8799, 0.877, 0.9877], ["O", 0.2283, 0.6788, 0.4645], ["O", 0.8122, 0.2908, 0.5276], ["In", 0.3036, 0.8886, 0.8692], ["Ga", 0.5683, 0.2557, 0.9109], ["O", 0.731, 0.9561, 0.7002], ["O", 0.4199, 0.2179, 0.4689], ["In", 0.0789, 0.0742, 0.8402], ["O", 0.7091, 0.3505, 0.5997], ["O", 0.9568, 0.5644, 0.6954], ["O", 0.3853, 0.3634, 0.9827], ["O", 0.1789, 0.0006, 0.6195], ["O", 0.7709, 0.0128, 0.5353], ["O", 0.0366, 0.8122, 0.6851], ["In", 0.8349, 0.1142, 0.7961], ["In", 0.0997, 0.5864, 0.9166], ["O", 0.0053, 0.1091, 0.5711], ["Ga", 0.5042, 0.8419, 0.6085], ["O", 0.836, 0.1579, 0.7324], ["O", 0.2569, 0.5241, 0.9516], ["O", 0.3259, 0.795, 0.7605], ["O", 0.6569, 0.8368, 0.5889], ["In", 0.8829, 0.323, 0.9044], ["O", 0.3571, 0.431, 0.4412], ["O", 0.8591, 0.9606, 0.6268], ["In", 0.635, 0.6019, 0.5055], ["O", 0.5661, 0.7371, 0.786], ["O", 0.0738, 0.3009, 0.7219], ["In", 0.6807, 0.5238, 0.8995], ["Ga", 0.4077, 0.2682, 0.7481], ["O", 0.0426, 0.342, 0.5435], ["Ga", 0.9887, 0.6759, 0.6553], ["O", 0.5403, 0.8653, 0.6628], ["In", 0.4086, 0.5979, 0.5609], ["O", 0.0441, 0.0694, 0.4734], ["O", 0.407, 0.9138, 0.9833], ["O", 0.2371, 0.8268, 0.5541], ["O", 0.8969, 0.181, 0.8596], ["Ga", 0.5116, 0.3434, 0.8368], ["O", 0.2871, 0.1543, 0.7466], ["O", 0.0791, 0.6719, 0.8606], ["O", 0.0635, 0.0798, 0.6798], ["O", 0.6155, 0.4743, 0.8361], ["O", 0.8922, 0.8875, 0.4444], ["O", 0.2846, 0.0965, 0.5361], ["O", 0.3489, 0.3833, 0.7131], ["O", 0.4409, 0.9874, 0.5884], ["Ga", 0.4374, 0.1253, 0.5124], ["In", 0.1562, 0.7638, 0.7334], ["O", 0.5758, 0.1882, 0.5382], ["O", 0.9525, 0.8225, 0.5591], ["O", 0.4155, 0.7085, 0.6101], ["O", 0.1641, 0.9618, 0.7341], ["In", 0.688, 0.8535, 0.7535], ["O", 0.4903, 0.9112, 0.8902], ["O", 0.511, 0.1637, 0.9521], ["O", 0.5364, 0.4743, 0.5402], ["Ga", 0.6561, 0.322, 0.6514], ["O", 0.5786, 0.201, 0.858], ["Ga", 0.1602, 0.3496, 0.8703], ["O", 0.0173, 0.6927, 0.9552], ["In", 0.171, 0.5679, 0.8184], ["O", 0.3823, 0.8596, 0.4414], ["Ga", 0.105, 0.7456, 0.5652], ["O", 0.1888, 0.305, 0.4761], ["O", 0.4474, 0.3573, 0.8913], ["O", 0.0292, 0.6016, 0.5514], ["O", 0.3892, 0.7265, 0.8537], ["O", 0.8801, 0.3862, 0.9811], ["O", 0.4923, 0.9368, 0.737], ["O", 0.8166, 0.739, 0.7933], ["O", 0.248, 0.8461, 0.928], ["O", 0.0175, 0.0027, 0.9012], ["O", 0.7303, 0.7114, 0.7066], ["O", 0.9141, 0.9666, 0.83], ["Ga", 0.8825, 0.6655, 0.569], ["In", 0.8838, 0.6112, 0.7504], ["In", 0.5578, 0.0583, 0.695], ["In", 0.1386, 0.4539, 0.5876], ["O", 0.2487, 0.4932, 0.8738], ["In", 0.8631, 0.0739, 0.6766], ["O", 0.9943, 0.2123, 0.9504], ["O", 0.7076, 0.0019, 0.8888], ["O", 0.5229, 0.9959, 0.4873], ["In", 0.2802, 0.6563, 0.6489], ["Ga", 0.5262, 0.7428, 0.8948], ["O", 0.7021, 0.3401, 0.9212], ["In", 0.6327, 0.8776, 0.5253], ["Ga", 0.7162, 0.2711, 0.7377], ["In", 0.9171, 0.4422, 0.5082], ["O", 0.4078, 0.3273, 0.7978], ["O", 0.1807, 0.2795, 0.6218], ["In", 0.9901, 0.7974, 0.8255], ["O", 0.1334, 0.3839, 0.8155], ["O", 0.258, 0.5163, 0.5408], ["O", 0.9272, 0.2191, 0.6413], ["In", 0.3486, 0.3314, 0.6503], ["O", 0.1716, 0.1892, 0.8805], ["O", 0.056, 0.6801, 0.7782], ["O", 0.2284, 0.0625, 0.9596], ["O", 0.6859, 0.0014, 0.7924], ["Ga", 0.434, 0.8096, 0.7057], ["Ga", 0.1072, 0.1144, 0.9287], ["O", 0.9156, 0.4382, 0.7778], ["Ga", 0.2736, 0.9715, 0.5741], ["O", 0.2881, 0.8301, 0.6778], ["Ga", 0.4872, 0.1288, 0.6162], ["Ga", 0.375, 0.4933, 0.9102], ["O", 0.7635, 0.3695, 0.6944], ["O", 0.7318, 0.2764, 0.7931]]}, "structure_after_r2scan": {"lattice_angstrom": [[11.229, 0.0, 0.0], [0.0, 11.229, 0.0], [0.0, 0.0, 33.038]], "sites_fractional": [["Ge", 0.9905, 0.9957, 0.4295], ["Ge", 0.2816, 0.2756, 0.4358], ["Ge", 0.9743, 0.4739, 0.4177], ["Ge", 0.2749, 0.7554, 0.4291], ["Ge", 0.4772, 0.9833, 0.4325], ["Ge", 0.7596, 0.2656, 0.4218], ["Ge", 0.486, 0.4895, 0.4183], ["Ge", 0.7684, 0.7898, 0.4322], ["Ge", 0.3655, 0.1235, 0.3861], ["Ge", 0.3746, 0.6309, 0.3788], ["Ge", 0.8792, 0.1261, 0.3825], ["Ge", 0.8587, 0.6301, 0.3854], ["Si", 0.1321, 0.3709, 0.3816], ["Si", 0.1268, 0.8738, 0.3885], ["Si", 0.6189, 0.3698, 0.3794], ["Si", 0.6284, 0.8882, 0.3866], ["Si", 0.2457, 0.9952, 0.3428], ["Si", 0.2479, 0.5006, 0.3399], ["Si", 0.7498, 0.0033, 0.3415], ["Si", 0.7436, 0.4997, 0.3409], ["Ge", 0.0047, 0.2511, 0.34], ["Ge", 0.0004, 0.7509, 0.3436], ["Ge", 0.4955, 0.2416, 0.3403], ["Ge", 0.5086, 0.7594, 0.3413], ["Ge", 0.1264, 0.1236, 0.2974], ["Ge", 0.3736, 0.3764, 0.2974], ["Ge", 0.1264, 0.6236, 0.2974], ["Ge", 0.3736, 0.8764, 0.2974], ["Ge", 0.6264, 0.1236, 0.2974], ["Ge", 0.8736, 0.3764, 0.2974], ["Ge", 0.6264, 0.6236, 0.2974], ["Ge", 0.8736, 0.8764, 0.2974], ["Ge", 0.0014, 0.9986, 0.254], ["Ge", 0.2486, 0.2514, 0.254], ["Ge", 0.0014, 0.4986, 0.254], ["Ge", 0.2486, 0.7514, 0.254], ["Ge", 0.5014, 0.9986, 0.254], ["Ge", 0.7486, 0.2514, 0.254], ["Ge", 0.5014, 0.4986, 0.254], ["Ge", 0.7486, 0.7514, 0.254], ["Ge", 0.3736, 0.1236, 0.2115], ["Ge", 0.3736, 0.6236, 0.2115], ["Ge", 0.8736, 0.1236, 0.2115], ["Ge", 0.8736, 0.6236, 0.2115], ["Si", 0.1264, 0.3764, 0.2115], ["Si", 0.1264, 0.8764, 0.2115], ["Si", 0.6264, 0.3764, 0.2115], ["Si", 0.6264, 0.8764, 0.2115], ["Si", 0.2486, 0.9986, 0.1699], ["Si", 0.2486, 0.4986, 0.1699], ["Si", 0.7486, 0.9986, 0.1699], ["Si", 0.7486, 0.4986, 0.1699], ["Ge", 0.0014, 0.2514, 0.1699], ["Ge", 0.0014, 0.7514, 0.1699], ["Ge", 0.5014, 0.2514, 0.1699], ["Ge", 0.5014, 0.7514, 0.1699], ["Ge", 0.1264, 0.1236, 0.1275], ["Ge", 0.3736, 0.3764, 0.1275], ["Ge", 0.1264, 0.6236, 0.1275], ["Ge", 0.3736, 0.8764, 0.1275], ["Ge", 0.6264, 0.1236, 0.1275], ["Ge", 0.8736, 0.3764, 0.1275], ["Ge", 0.6264, 0.6236, 0.1275], ["Ge", 0.8736, 0.8764, 0.1275], ["Ge", 0.0144, 0.9952, 0.0812], ["Ge", 0.249, 0.2504, 0.0838], ["Ge", 0.0005, 0.5003, 0.0832], ["Ge", 0.2521, 0.7481, 0.0807], ["Ge", 0.4966, 0.0047, 0.0843], ["Ge", 0.7465, 0.2508, 0.0839], ["Ge", 0.5069, 0.4957, 0.0815], ["Ge", 0.7468, 0.7478, 0.0851], ["Ge", 0.3381, 0.0935, 0.0415], ["Ge", 0.3785, 0.6189, 0.0366], ["Ge", 0.8747, 0.1212, 0.044], ["Ge", 0.8601, 0.6137, 0.042], ["Si", 0.1274, 0.3774, 0.0397], ["Si", 0.1385, 0.8691, 0.0328], ["Si", 0.6237, 0.3642, 0.0368], ["Si", 0.6288, 0.8811, 0.0451], ["Si", 0.2491, 0.918, 0.9695], ["Si", 0.2791, 0.4646, 0.9979], ["Si", 0.7778, 0.974, 0.0046], ["Si", 0.7603, 0.4791, 0.9957], ["Ge", 0.9689, 0.2731, 0.0014], ["Ge", 0.9756, 0.755, 0.0028], ["Ge", 0.4656, 0.2349, 0.0048], ["Ge", 0.4926, 0.7802, 0.9987], ["In", 0.8521, 0.3227, 0.5862], ["O", 0.312, 0.5704, 0.7841], ["O", 0.1827, 0.6117, 0.7041], ["Ga", 0.8718, 0.9847, 0.5714], ["In", 0.2032, 0.4938, 0.4824], ["In", 0.9322, 0.3849, 0.6782], ["O", 0.5216, 0.4449, 0.6697], ["Ga", 0.741, 0.4235, 0.8139], ["O", 0.8656, 0.3759, 0.4443], ["O", 0.9455, 0.4562, 0.6194], ["O", 0.6921, 0.1796, 0.4592], ["In", 0.5479, 0.0113, 0.8424], ["O", 0.0103, 0.1629, 0.7841], ["Ga", 0.5337, 0.3661, 0.5654], ["O", 0.531, 0.2204, 0.7293], ["O", 0.2498, 0.4894, 0.6294], ["O", 0.1374, 0.9141, 0.8277], ["O", 0.7712, 0.5717, 0.5352], ["Ga", 0.3096, 0.5419, 0.7286], ["In", 0.2943, 0.9871, 0.7704], ["O", 0.0897, 0.6976, 0.6196], ["O", 0.0241, 0.5298, 0.466], ["O", 0.3717, 0.1424, 0.6608], ["Ga", 0.8391, 0.0271, 0.8844], ["Ga", 0.097, 0.1376, 0.7302], ["O", 0.81, 0.465, 0.8629], ["O", 0.7149, 0.5557, 0.9584], ["Ga", 0.008, 0.3323, 0.7757], ["O", 0.5653, 0.7859, 0.9502], ["O", 0.5952, 0.535, 0.4523], ["In", 0.7119, 0.8327, 0.6485], ["In", 0.6016, 0.5655, 0.7078], ["O", 0.4291, 0.65, 0.7081], ["Ga", 0.6601, 0.6671, 0.8135], ["O", 0.0262, 0.413, 0.9045], ["O", 0.6075, 0.1637, 0.6431], ["O", 0.6834, 0.5466, 0.7718], ["O", 0.4772, 0.5864, 0.9157], ["In", 0.0902, 0.1843, 0.5175], ["O", 0.6417, 0.6912, 0.8677], ["O", 0.4968, 0.7537, 0.5235], ["O", 0.3688, 0.9969, 0.826], ["Ga", 0.6962, 0.1779, 0.5139], ["Ga", 0.3885, 0.7135, 0.7981], ["O", 0.423, 0.2948, 0.5994], ["O", 0.7034, 0.7695, 0.4811], ["O", 0.8236, 0.6937, 0.6243], ["O", 0.7206, 0.0422, 0.9668], ["In", 0.5698, 0.9758, 0.9403], ["Ga", 0.0568, 0.1457, 0.6215], ["Ga", 0.1209, 0.9351, 0.6707], ["O", 0.8745, 0.876, 0.9903], ["O", 0.2657, 0.6707, 0.4755], ["O", 0.7878, 0.3068, 0.5278], ["In", 0.279, 0.8854, 0.8702], ["Ga", 0.5478, 0.2496, 0.9132], ["O", 0.6978, 0.967, 0.6969], ["O", 0.3917, 0.2104, 0.467], ["In", 0.0532, 0.076, 0.8402], ["O", 0.6707, 0.3691, 0.5992], ["O", 0.9276, 0.5682, 0.6958], ["O", 0.3747, 0.3608, 0.9852], ["O", 0.1498, 0.9972, 0.6176], ["O", 0.7452, 0.031, 0.5366], ["O", 0.0055, 0.8165, 0.6857], ["In", 0.8079, 0.1167, 0.7971], ["In", 0.0852, 0.5868, 0.9172], ["O", 0.9856, 0.1085, 0.5689], ["Ga", 0.479, 0.8441, 0.6059], ["O", 0.8091, 0.1563, 0.7326], ["O", 0.241, 0.5177, 0.953], ["O", 0.2989, 0.7993, 0.7607], ["O", 0.6331, 0.8404, 0.5874], ["In", 0.8621, 0.3255, 0.9052], ["O", 0.3475, 0.4279, 0.441], ["O", 0.8337, 0.9676, 0.6257], ["In", 0.6083, 0.6115, 0.5072], ["O", 0.5434, 0.752, 0.7868], ["O", 0.0461, 0.3031, 0.7216], ["In", 0.6559, 0.5187, 0.8996], ["Ga", 0.3791, 0.2706, 0.7492], ["O", 0.0178, 0.3486, 0.5433], ["Ga", 0.9617, 0.6795, 0.6556], ["O", 0.5096, 0.8664, 0.6605], ["In", 0.348, 0.6639, 0.5416], ["O", 0.0398, 0.0672, 0.473], ["O", 0.3919, 0.9075, 0.9832], ["O", 0.2116, 0.8261, 0.5516], ["O", 0.8687, 0.1809, 0.861], ["Ga", 0.4845, 0.3291, 0.8393], ["O", 0.2598, 0.1556, 0.7449], ["O", 0.0633, 0.6749, 0.8613], ["O", 0.0358, 0.0833, 0.6779], ["O", 0.5867, 0.4566, 0.8394], ["O", 0.8858, 0.8859, 0.4463], ["O", 0.2617, 0.1009, 0.5365], ["O", 0.3202, 0.3854, 0.7144], ["O", 0.4163, 0.9931, 0.587], ["Ga", 0.4142, 0.1311, 0.5126], ["In", 0.1284, 0.768, 0.7334], ["O", 0.5452, 0.2093, 0.5384], ["O", 0.9226, 0.8299, 0.5585], ["O", 0.3803, 0.7173, 0.6024], ["O", 0.1331, 0.9651, 0.7343], ["In", 0.6591, 0.8651, 0.7506], ["O", 0.4653, 0.9066, 0.8915], ["O", 0.4996, 0.1575, 0.9556], ["O", 0.4932, 0.5025, 0.5406], ["Ga", 0.6242, 0.3333, 0.6512], ["O", 0.5528, 0.189, 0.8608], ["Ga", 0.1367, 0.3496, 0.8694], ["O", 0.9977, 0.6876, 0.9558], ["In", 0.1559, 0.5711, 0.8192], ["O", 0.3769, 0.8672, 0.4438], ["Ga", 0.0728, 0.753, 0.5656], ["O", 0.171, 0.3062, 0.4754], ["O", 0.4219, 0.3461, 0.8944], ["O", 0.9987, 0.6082, 0.5519], ["O", 0.3641, 0.7246, 0.8528], ["O", 0.867, 0.3854, 0.9814], ["O", 0.462, 0.9439, 0.7351], ["O", 0.7996, 0.7481, 0.7934], ["O", 0.2298, 0.8361, 0.9292], ["O", 0.994, 0.0024, 0.9016], ["O", 0.7021, 0.7228, 0.7063], ["O", 0.8916, 0.9686, 0.83], ["Ga", 0.8522, 0.6723, 0.5694], ["In", 0.8637, 0.6108, 0.7528], ["In", 0.5235, 0.0647, 0.6921], ["In", 0.1128, 0.455, 0.588], ["O", 0.2297, 0.4903, 0.8741], ["In", 0.834, 0.0828, 0.6751], ["O", 0.9813, 0.2132, 0.9509], ["O", 0.686, 0.9871, 0.8874], ["O", 0.5119, 0.0102, 0.4874], ["In", 0.2578, 0.6626, 0.6462], ["Ga", 0.5015, 0.7393, 0.8952], ["O", 0.6816, 0.3355, 0.9218], ["In", 0.6218, 0.8914, 0.5232], ["Ga", 0.6884, 0.2687, 0.7371], ["In", 0.8993, 0.456, 0.5073], ["O", 0.3777, 0.3115, 0.801], ["O", 0.1509, 0.2762, 0.6198], ["In", 0.9713, 0.7995, 0.8263], ["O", 0.1074, 0.389, 0.8152], ["O", 0.2286, 0.5249, 0.5427], ["O", 0.8978, 0.2251, 0.6385], ["In", 0.3104, 0.3289, 0.6517], ["O", 0.1472, 0.1894, 0.8801], ["O", 0.0349, 0.6797, 0.779], ["O", 0.2113, 0.0544, 0.9579], ["O", 0.6598, 0.0035, 0.7923], ["Ga", 0.4038, 0.8164, 0.7046], ["Ga", 0.0882, 0.1104, 0.9287], ["O", 0.8838, 0.4355, 0.7777], ["Ga", 0.2495, 0.9744, 0.5732], ["O", 0.2588, 0.8352, 0.6769], ["Ga", 0.4599, 0.14, 0.6128], ["Ga", 0.3546, 0.4858, 0.9109], ["O", 0.7384, 0.3658, 0.6937], ["O", 0.7023, 0.2762, 0.7925]]}, "definitions": "The barrier for holes is the channel's valence edge less the insulator's, and that for electrons is the insulator's conduction edge less the channel's. By our own rule, the glass's valence edge passes over one filled level for every 20 anions, which in oxides usually puts it 0.2 to 0.7 eV under the highest, and with nitrogen can put it further. Its conduction edge passes over up to as many empty levels that are spread over fewer than ten atoms.", "notes_on_the_results": {"why_null": "Most of this design's stacks have no gap, so charge can cross their interfaces and pin the line-up. The mean barriers are left null, as are those of each stack with no gap."}, "run_times": ["r²SCAN and HSE06 on the channel's crystal in our DFT code (8 atoms): 227 s on 16 vCPUs (AMD EPYC).", "melt, quench and vibrations of the glass with PET-MAD, 6 runs (120 atoms): 2,327 to 3,367 s each on 4 vCPUs (AMD EPYC).", "r²SCAN relaxation of the glass in our DFT code, 6 runs (120 atoms): 232 to 1,152 s each on 16 vCPUs (Intel Xeon).", "levels of the glass in our DFT code, once with HSE06 and twice with dielectric-dependent PBE0, 6 runs (120 atoms): 432 to 742 s each on 16 vCPUs (AMD EPYC, Intel Xeon).", "melt and quench of the insulator on the channel with PET-MAD, 10 runs (249 atoms): 565 to 1,381 s each on 16 vCPUs (AMD EPYC, Intel Xeon).", "r²SCAN relaxation of the stack in our DFT code, 10 runs (249 atoms): 275 to 1,226 s each on 16 vCPUs (AMD EPYC, Intel Xeon)."]}